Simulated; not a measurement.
{"material": "amorphous SiO₂/largely crystalline HfO₂ with an oxide layer of 50% La and 50% Lu, at 3.6×10¹⁴ cations/cm²", "family": "thinner and thicker dipole layers between amorphous silica and largely crystalline hafnia", "design": {"dopant": "Lu", "codopant": "La", "share": 50, "cations": 4}, "added_cations_1e14_per_cm2": {"La": 1.81, "Lu": 1.81}, "method": "Learned potentials made this structure. NEP89 quenched the two films, and PET-MAD relaxed them, and then, with every mass set to 25 u, melted the middle of the stack at 5000 K, held it at 3200 K for 4.5 ps, cooled it to 1400 K in 9 ps and then to 100 K, and relaxed it. r²SCAN at 500 eV (PAW, Γ point, dipole correction) then relaxed it for up to 12 steps, towards 0.12 eV/Å. Atoms tagged 0 stayed where the potentials put them, and those tagged 2 moved as one body. The undoped stacks' and crystalline oxides' values were calculated beforehand in the DFT code, with the same PAW files. A threshold shift is the vacuum step of a blank, which is the same stack with a layer of HfO₂, less this stack's. The blank's layer has as many cations as this one. What HSE06 adds to the blank is taken from a blank with eight. No cell was tested for whether bonds still join the silica to the hafnia.", "check_against_measurements": "At this dose the method failed its check. With La, Al and Y, mean shifts from the blank were 0.165 V off, where predicting no shift gives 0.166, though the three came out in the measured order. From the stack with no layer, which wasn't the check's zero, they were 0.05 V off. The measured values were interpolated or scaled from other doses, and the other elements and quantities are unchecked at this one. Measured with La alone, in other stacks: −55 mV for each 10¹⁴/cm² (Suarez-Segovia et al., IEEE Electron Device Letters), and −0.35 V from a cap of unknown dose (Sato et al., VLSI Symposium 2008). No measured shift was compared for Lu.", "limits": "There is no silicon channel, gate metal or fixed charge, and the layer was put at the interface by hand. The potentials have no explicit long-range electrostatics. PET-MAD's energies favour large dipoles more than r²SCAN's do, so it probably exaggerates differences between layers. The slab's free faces can set its gap. The melt's height is fixed by an assumed volume for each oxide, which the added thickness mostly repeats.", "note": "This is one small glass. Its step scatters from glass to glass by 0.6 to 1.2 V, depending on the layer, so only the mean of many is a prediction. A state's shares are as the DFT code divides it among the atoms, and another division would give other shares.", "zero_of_the_shifts": "The blank only adds HfO₂ to HfO₂, which should shift nothing, yet its vacuum step lies 0.21 ± 0.05 V from that of the stack with no layer, for an unknown cause. So the zero of these shifts is unsure by about that much, and those from the blank were mostly more negative than the measured ones.", "threshold_shift_of_all_cells_V": {"mean": -0.319, "standard_error": 0.07, "cells": 128, "mean_from_the_stack_with_no_layer": -0.106}, "r2SCAN": {"vacuum_step_hafnia_less_silica_eV": -0.054, "slab_gap_eV": 4.154, "highest_filled_state_shares": {"O": 0.95, "Si": 0.0, "Hf": 0.05, "Lu": 0.0, "La": 0.0}, "lowest_empty_state_shares": {"O": 0.65, "Si": 0.22, "Hf": 0.05, "Lu": 0.05, "La": 0.02}, "threshold_shift_V": -0.933, "largest_force_left_eV_per_angstrom": 0.113, "dopants": {"La": {"effective_coordination_number": 5.65, "oxygen_bond_angstrom": 2.472, "share_of_its_oxygens_on_Si": 0.5, "share_of_its_oxygens_on_Hf": 0.67}, "Lu": {"effective_coordination_number": 4.15, "oxygen_bond_angstrom": 2.13, "share_of_its_oxygens_on_Si": 0.5, "share_of_its_oxygens_on_Hf": 0.62}}, "Si_O_Si_bridges": 44, "oxygens_on_one_Si": 8, "O_O_bonds": 0}, "structure_from_the_learned_potentials": {"cell_angstrom": [10.5, 10.5, 28.0], "elements": "O O O O O O Si O O O O Si O Si O O O O O O Si Si O O O Si O O Si Si O O Si O O O Si Si O O O Si O Si O Si O O O O O Si Si Si O O Si Si O Si O Si O Si O O O Si O O O Si O O O Hf O O O Hf Hf Hf O O O Hf Hf O O O O O O O O O O O Hf O O Hf O Hf O Hf O O Hf Hf O O Hf O O Hf Hf Hf O O O O O Hf Hf Hf O O O O O O Hf O O O Hf Hf O O Hf Hf O O Lu O Lu O O O O La O La", "tags": "1000110101101101010001000110101111010011010010111001100011011011001000101211222212112122121222211111122121122121211221122221211112122112111222121111111111", "positions_angstrom": [[10.374, 4.878, 12.673], [0.661, 9.747, 8.16], [6.392, 0.08, 5.895], [7.056, 6.276, 7.785], [9.103, 1.207, 11.725], [6.558, 4.586, 9.716], [3.548, 4.322, 8.407], [0.831, 0.404, 12.851], [1.014, 5.761, 5.537], [2.236, 8.817, 10.318], [8.826, 8.253, 12.868], [2.032, 4.522, 5.836], [3.81, 7.144, 11.569], [6.511, 9.514, 9.914], [0.21, 8.219, 6.042], [8.584, 2.235, 9.469], [8.786, 9.761, 6.885], [3.662, 5.332, 9.668], [6.623, 9.384, 8.309], [3.448, 2.837, 9.054], [7.683, 5.137, 8.716], [3.684, 8.702, 11.11], [4.848, 4.446, 7.437], [6.923, 8.059, 5.96], [3.56, 4.6, 5.184], [10.285, 6.226, 9.549], [5.188, 4.889, 11.864], [0.083, 6.417, 7.948], [1.64, 10.056, 9.422], [8.781, 2.547, 7.909], [7.479, 8.431, 10.661], [2.526, 4.851, 12.052], [4.551, 0.058, 13.504], [3.715, 9.74, 12.339], [0.452, 0.403, 5.782], [0.896, 2.778, 11.6], [10.4, 6.648, 6.338], [6.131, 1.59, 6.462], [0.804, 5.135, 10.174], [0.415, 4.53, 15.171], [1.228, 3.154, 5.387], [1.007, 4.398, 11.615], [7.602, 1.926, 7.022], [0.953, 1.858, 6.348], [9.966, 7.414, 10.667], [5.069, 4.354, 5.831], [8.815, 5.62, 9.696], [4.994, 9.076, 10.234], [7.265, 3.126, 11.679], [2.431, 1.623, 6.957], [10.278, 2.245, 7.402], [0.253, 1.263, 11.639], [7.872, 1.771, 10.838], [3.51, 1.493, 8.15], [5.62, 2.829, 5.51], [5.017, 1.381, 7.616], [8.492, 7.433, 11.484], [6.717, 4.697, 11.337], [8.871, 6.285, 5.852], [3.801, 5.552, 11.279], [0.738, 0.587, 10.255], [7.275, 6.494, 6.193], [7.605, 6.022, 11.811], [9.77, 4.217, 14.088], [2.263, 4.556, 7.448], [8.531, 4.134, 7.777], [6.863, 0.547, 10.435], [10.399, 9.663, 6.714], [6.222, 5.468, 5.438], [3.064, 0.186, 8.959], [3.965, 8.284, 17.553], [7.186, 9.444, 6.774], [9.331, 1.502, 17.152], [4.068, 10.191, 22.804], [1.04, 8.751, 18.028], [5.748, 7.564, 18.727], [9.305, 2.545, 20.802], [7.565, 7.751, 22.758], [7.571, 10.194, 22.806], [5.816, 3.792, 22.386], [5.602, 2.347, 18.601], [7.567, 1.134, 21.281], [3.663, 1.207, 14.112], [6.843, 7.392, 15.135], [4.066, 2.498, 22.753], [0.415, 0.062, 17.446], [4.071, 6.378, 21.28], [9.318, 0.014, 20.992], [6.414, 9.019, 17.5], [4.065, 4.942, 22.812], [9.14, 6.745, 16.837], [2.311, 2.538, 20.801], [0.571, 4.938, 22.816], [9.313, 7.792, 20.801], [5.82, 0.015, 20.989], [7.486, 1.428, 19.111], [0.497, 10.284, 15.488], [4.083, 3.635, 18.012], [2.208, 2.586, 18.637], [6.076, 4.087, 15.586], [8.044, 4.111, 17.706], [5.82, 9.044, 22.378], [5.814, 2.542, 20.798], [1.912, 5.86, 15.134], [7.566, 4.943, 22.816], [9.332, 2.888, 18.595], [9.588, 2.617, 14.04], [0.561, 2.496, 22.757], [9.315, 3.793, 22.391], [4.391, 4.704, 16.298], [5.819, 5.263, 20.996], [4.064, 1.314, 19.163], [7.568, 6.382, 21.286], [4.1, 6.478, 19.271], [3.984, 6.395, 15.063], [2.322, 9.04, 22.379], [0.572, 6.376, 21.284], [5.006, 7.866, 15.868], [9.135, 9.549, 18.098], [2.327, 7.787, 20.794], [7.56, 2.5, 22.759], [4.075, 7.749, 22.752], [9.319, 5.266, 21.004], [2.36, 7.32, 18.523], [4.068, 1.129, 21.279], [7.633, 5.608, 16.278], [0.552, 6.513, 19.21], [7.608, 6.843, 19.146], [0.618, 1.238, 19.198], [0.576, 7.746, 22.75], [2.323, 5.996, 17.043], [2.319, 5.26, 20.994], [9.319, 9.045, 22.384], [2.976, 3.997, 15.14], [5.757, 6.209, 17.155], [0.569, 10.187, 22.809], [7.607, 0.145, 17.313], [9.495, 7.61, 18.555], [0.615, 3.722, 18.439], [2.316, 0.012, 20.99], [0.567, 1.128, 21.283], [2.317, 3.792, 22.386], [1.947, 1.477, 17.024], [5.82, 7.791, 20.794], [0.224, 9.098, 13.83], [1.346, 7.464, 14.206], [7.154, 9.149, 13.975], [6.166, 1.561, 16.866], [4.951, 9.323, 14.543], [8.338, 4.811, 14.535], [7.911, 10.493, 15.309], [7.225, 2.276, 14.612], [6.103, 0.496, 13.161], [1.611, 1.972, 14.756]]}, "structure_after_r2SCAN": {"cell_angstrom": [10.5, 10.5, 28.0], "elements": "O O O O O O Si O O O O Si O Si O O O O O O Si Si O O O Si O O Si Si O O Si O O O Si Si O O O Si O Si O Si O O O O O Si Si Si O O Si Si O Si O Si O Si O O O Si O O O Si O O O Hf O O O Hf Hf Hf O O O Hf Hf O O O O O O O O O O O Hf O O Hf O Hf O Hf O O Hf Hf O O Hf O O Hf Hf Hf O O O O O Hf Hf Hf O O O O O O Hf O O O Hf Hf O O Hf Hf O O Lu O Lu O O O O La O La", "tags": "1000110101101101010001000110101111010011010010111001100011011011001000101211222212112122121222211111122121122121211221122221211112122112111222121111111111", "positions_angstrom": [[10.29, 4.733, 12.604], [0.661, 9.747, 8.16], [6.392, 0.08, 5.895], [7.056, 6.276, 7.785], [9.107, 1.132, 11.689], [6.566, 4.555, 9.702], [3.548, 4.322, 8.407], [0.8, 0.293, 12.895], [1.014, 5.761, 5.537], [2.284, 8.739, 10.251], [8.852, 8.12, 12.866], [2.032, 4.522, 5.836], [3.794, 7.072, 11.59], [6.538, 9.451, 9.925], [0.21, 8.219, 6.042], [8.576, 2.2, 9.455], [8.786, 9.761, 6.885], [3.646, 5.332, 9.659], [6.623, 9.384, 8.309], [3.448, 2.837, 9.054], [7.683, 5.137, 8.716], [3.703, 8.616, 11.094], [4.848, 4.446, 7.437], [6.923, 8.059, 5.96], [3.56, 4.6, 5.184], [10.308, 6.175, 9.548], [5.164, 4.811, 11.836], [0.083, 6.417, 7.948], [1.662, 10.006, 9.42], [8.781, 2.547, 7.909], [7.543, 8.371, 10.629], [2.49, 4.778, 12.026], [4.555, -0.136, 13.55], [3.71, 9.645, 12.325], [0.452, 0.403, 5.782], [0.921, 2.666, 11.602], [10.4, 6.648, 6.338], [6.131, 1.59, 6.462], [0.764, 5.006, 10.134], [0.531, 4.281, 15.033], [1.228, 3.154, 5.387], [0.978, 4.29, 11.594], [7.602, 1.926, 7.022], [0.953, 1.858, 6.348], [10.03, 7.345, 10.69], [5.069, 4.354, 5.831], [8.799, 5.661, 9.684], [5.032, 8.971, 10.239], [7.253, 3.059, 11.648], [2.431, 1.623, 6.957], [10.278, 2.245, 7.402], [0.253, 1.162, 11.675], [7.874, 1.713, 10.826], [3.51, 1.493, 8.15], [5.62, 2.829, 5.51], [5.017, 1.381, 7.616], [8.521, 7.341, 11.463], [6.702, 4.629, 11.329], [8.871, 6.285, 5.852], [3.777, 5.486, 11.282], [0.75, 0.475, 10.3], [7.275, 6.494, 6.193], [7.586, 5.959, 11.805], [9.782, 4.047, 14.047], [2.263, 4.556, 7.448], [8.531, 4.134, 7.777], [6.863, 0.485, 10.44], [10.399, 9.663, 6.714], [6.222, 5.468, 5.438], [3.064, 0.186, 8.959], [4.018, 8.026, 17.62], [7.186, 9.444, 6.774], [9.415, 1.234, 17.176], [4.143, 9.888, 22.845], [1.109, 8.475, 18.095], [5.81, 7.306, 18.776], [9.379, 2.241, 20.844], [7.639, 7.448, 22.8], [7.645, 9.89, 22.848], [5.89, 3.489, 22.428], [5.662, 2.05, 18.645], [7.642, 0.83, 21.323], [3.66, 0.989, 14.188], [6.888, 7.206, 15.18], [4.141, 2.195, 22.795], [0.497, -0.221, 17.491], [4.145, 6.075, 21.322], [9.392, -0.289, 21.034], [6.457, 8.777, 17.543], [4.14, 4.638, 22.853], [9.226, 6.505, 16.874], [2.385, 2.235, 20.843], [0.646, 4.635, 22.858], [9.387, 7.489, 20.842], [5.894, -0.288, 21.031], [7.562, 1.134, 19.142], [0.595, 10.021, 15.528], [4.151, 3.34, 18.059], [2.28, 2.296, 18.684], [6.135, 3.858, 15.663], [8.157, 3.853, 17.718], [5.895, 8.74, 22.42], [5.888, 2.238, 20.84], [2.006, 5.647, 15.155], [7.64, 4.64, 22.857], [9.402, 2.597, 18.632], [9.558, 2.453, 14.006], [0.636, 2.193, 22.798], [9.389, 3.49, 22.432], [4.446, 4.48, 16.38], [5.894, 4.959, 21.038], [4.14, 1.005, 19.2], [7.642, 6.078, 21.328], [4.177, 6.186, 19.305], [4.047, 6.185, 15.124], [2.396, 8.737, 22.421], [0.646, 6.072, 21.325], [5.057, 7.672, 15.925], [9.211, 9.273, 18.12], [2.401, 7.484, 20.836], [7.635, 2.197, 22.801], [4.149, 7.446, 22.793], [9.394, 4.963, 21.046], [2.425, 7.041, 18.584], [4.142, 0.826, 21.32], [7.695, 5.395, 16.344], [0.621, 6.224, 19.252], [7.675, 6.565, 19.172], [0.702, 0.937, 19.239], [0.651, 7.443, 22.792], [2.375, 5.737, 17.078], [2.394, 4.957, 21.035], [9.393, 8.742, 22.426], [3.063, 3.784, 15.183], [5.82, 5.983, 17.188], [0.644, 9.884, 22.851], [7.688, -0.132, 17.344], [9.574, 7.338, 18.609], [0.688, 3.42, 18.472], [2.39, -0.291, 21.032], [0.641, 0.825, 21.325], [2.392, 3.489, 22.428], [2.014, 1.208, 17.063], [5.895, 7.488, 20.836], [0.28, 8.907, 13.845], [1.373, 7.235, 14.218], [7.161, 8.939, 13.994], [6.248, 1.295, 16.902], [4.924, 9.079, 14.536], [8.403, 4.676, 14.585], [7.971, 10.242, 15.333], [7.267, 2.049, 14.705], [6.107, 0.301, 13.222], [1.622, 1.796, 14.837]]}, "run_times": ["melt and quench of 2 cells with the learned potential PET-MAD, 64 runs (154 atoms): 2,233 to 4,545 s each on 4 vCPUs (AMD EPYC, Intel Xeon).", "r²SCAN relaxation, 128 runs (154 atoms): 103 to 852 s each on 16 vCPUs (AMD EPYC, Intel Xeon).", "HSE06 single point, 4 runs (154 atoms): 422 to 694 s each on 16 vCPUs (AMD EPYC)."]}